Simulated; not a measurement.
{"formula": "Cu2ZnSiS4", "space_group": "Pc", "property": "core-level shift in X-ray photoemission", "of": {"line": "Zn 2p", "reference": "zinc, in space group 194"}, "method": {"name": "r²SCAN without spin–orbit coupling, with a core electron taken out of one atom in a supercell of 32 atoms, and the valence electrons relaxed (ΔSCF). Our own script subtracts the reference crystal's result", "program": "VASP 6.6.1, with our DFT code and pydefect 0.10.1 for a charged supercell's images", "known_error": "In our tests on 31 lines of mostly covalent crystals with a gap and no oxygen or halogen, it missed the measured shifts by 0.3 eV on average, usually too high, and by about 0.9 in diamond, AlN and ZnS, while in ionic oxides most shifts were about 1 eV too high."}, "notes": ["The hole leaves the supercell charged. The screening part includes a correction of +0.37 eV for its periodic images, with the electrons' permittivity of 6.6 to 6.9 that our DFT code gives in r²SCAN.", "Counted from the valence band's top, as the known error's measurements of such crystals are too, a shift tells as much of that top as of the atom's charge. Counted from the Fermi level, as most spectra are, the line would lie higher by up to that top's real distance from the conduction band. The top is r²SCAN's, whose error differs between kinds of state, so a small shift between two crystals with unlike tops may be the functional's.", "A positive shift is a higher binding energy than the reference's. The initial-state part is from the level's depth in the ground state, and the screening part is positive where the hole is screened less well than in the reference. Satellites, vibrations and surfaces are left out.", "The level's depth is from the crystal's own cell, and the screening part from two runs of the supercell with the same settings, with the hole and without. There the hole's atom is a species of its own, and the others may have softer PAW files.", "The reference was calculated at its measured structure.", "The remaining notes are on the crystal's structure and ground state.", "r²SCAN puts Cu's and Ag's filled d levels too high, so such a compound's gap is typically 0.6 to 1.1 eV too narrow, and can close."], "structure": {"cell": {"a": 6.112, "b": 6.368, "c": 9.575, "beta": 129.64}, "sites": [["Cu", "2a", 0, 0.1542, 0], ["Cu", "2a", 0.2458, 0.329, 0.7508], ["Zn", "2a", 0.747, 0.3254, 0.2467], ["Si", "2a", 0.5033, 0.1732, 0.499], ["S", "2a", 0.1566, 0.175, 0.5034], ["S", "2a", 0.3762, 0.3297, 0.2586], ["S", "2a", 0.6209, 0.1424, 0.9947], ["S", "2a", 0.8625, 0.3263, 0.7397]], "relaxed_in": "r²SCAN", "starting_structure": "a calculated one from the Materials Project"}, "values": {"binding_energy_from_the_valence_band_top_eV": 1021.97, "binding_energy_shift_eV": 0.17, "initial_state_part_eV": -0.9, "screening_part_eV": 1.06, "counted_from": "the valence band's top", "reference_counted_from": "the Fermi level"}, "ground_state": {"method": "r²SCAN", "program": "our DFT code", "energy_above_hull_meV_per_atom": 0, "magnetic_order": "none"}, "run_times": {"this_property": ["Our DFT code, r²SCAN DFPT permittivity and Born charges with their ground state (16 atoms, 72 k-points, further k-points of its own for the field's response): 43 s on 16 vCPUs (AMD EPYC).", "pydefect, image-charge correction: 1 s on 4 vCPUs (AMD EPYC).", "Its runs, timed or not, include those on its reference."]}}